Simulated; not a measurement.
{"material": "amorphous Al₅₅Si₂₆B₁₉ oxide", "nominal_atomic_percent": {"Al": 20.91, "B": 7.22, "O": 61.98, "Si": 9.89}, "how_its_cells_were_made": "The learned potential PET-MAD-S 1.6 cooled 6 melts of about 100 atoms (starting temperature 3900 to 4500 K) at 110 to 120 K/ps, with its pressure corrected to DFT's, to 45% of their starting temperature, and then to 300 K in a few ps. VASP, in r²SCAN+rVV10 without spin, then relaxed each glass's atoms and volume at 0 K. Springs kept the hot anions from pairing. So fast a quench leaves more disorder than a real glass has, and the composition may really crystallise or unmix.", "cell": "Number 2 of 6. One cell's values scatter about the glass's.", "atoms_in_the_cell": {"Al": 21, "B": 7, "O": 62, "Si": 10}, "structure": {"method": "A learned potential's quench, last relaxed in r²SCAN+rVV10 by our DFT code.", "cubic_cell_side_angstrom": 10.702, "positions_angstrom": {"Al": [[7.43, 4.43, 9.98], [0.8, 4.45, 2.7], [9.42, 2.88, 6.52], [7.86, 0.2, 7.43], [4.05, 8.13, 4.82], [2.28, 7.08, 2.78], [0.92, 3.33, 10.64], [2.45, 5.43, 5.33], [8.45, 5.45, 2.3], [4.6, 5.96, 9.2], [2.3, 1.71, 1.87], [8.78, 3.68, 4.12], [7.61, 8.49, 6.1], [2.2, 7.82, 7.32], [6.74, 2.54, 8.07], [6.93, 8.39, 9.14], [0.08, 9.86, 2.68], [2.82, 9.8, 2.55], [6.61, 3.52, 2.26], [1.83, 5.78, 10.45], [0.54, 1.48, 4.03]], "B": [[3.27, 7.97, 0.48], [5.83, 10.21, 5.53], [0.34, 7.8, 9.5], [5.04, 1.2, 1.61], [4.53, 8.33, 8.9], [8.79, 1.42, 2.29], [4.75, 4.69, 0.42]], "O": [[10.41, 7.16, 10.52], [1.46, 0.23, 2.27], [1.15, 2.76, 2.81], [9.11, 0.54, 9.24], [5.26, 3.07, 7.44], [2.95, 7.11, 5.83], [10.54, 3.1, 7.75], [8.53, 4.3, 5.85], [10.04, 2.67, 10.59], [8.31, 1.06, 1.03], [5.64, 8.8, 5.42], [9.14, 8.71, 5.27], [4.91, 0.5, 5.46], [7.56, 2.66, 9.73], [5.42, 0.85, 0.31], [5.07, 4.27, 1.61], [0.97, 4.8, 0.99], [3.62, 8.63, 7.93], [3.56, 5.09, 10.52], [9.84, 0.8, 2.86], [2.38, 2.69, 7.72], [8.2, 2.49, 2.91], [3.91, 5.31, 7.78], [1.44, 7.16, 8.96], [6.35, 0.8, 8.47], [0.3, 10.38, 4.59], [9.84, 4.73, 3.15], [5.83, 1.97, 2.33], [7.33, 4.68, 3.45], [1.28, 4.48, 9.28], [9.85, 9.31, 1.32], [1.1, 0.62, 8.79], [3.71, 4.25, 5.41], [3.82, 0.77, 2.14], [2.36, 7.02, 0.95], [0.85, 8.62, 6.59], [7.7, 9.16, 7.81], [9.86, 10.55, 7.03], [5.76, 4.95, 10.11], [3.26, 9.71, 4.37], [5.65, 7.31, 8.57], [7.95, 8.09, 10.45], [3.48, 9.14, 1.04], [3.73, 0.78, 9.02], [2.32, 1.48, 4.55], [8.06, 1.94, 7.08], [7.86, 6.84, 6.59], [5.4, 9.41, 9.47], [6.01, 5.15, 6.13], [10.05, 2.53, 4.93], [1.77, 5.6, 3.65], [3.93, 7.54, 10.02], [2.24, 2.33, 0.29], [7.6, 4.64, 8.22], [7.15, 10.43, 5.82], [2.65, 0.22, 6.74], [10.59, 9.03, 9.12], [1.37, 8.56, 2.88], [8.8, 7.05, 1.97], [7.84, 4.48, 0.95], [3.89, 7.42, 3.28], [1.31, 4.97, 6.58]], "Si": [[9.21, 7.97, 0.74], [8.79, 1.74, 10.37], [7.5, 5.31, 6.69], [10.44, 9.47, 5.8], [1.25, 3.87, 7.74], [5.17, 0.34, 9.53], [3.26, 0.42, 5.26], [2.49, 1.12, 8.07], [10.45, 10.52, 8.58], [4.68, 4.38, 6.68]]}}, "density": {"method": "The volume that VASP's r²SCAN+rVV10 gave after the learned potential's quench.", "known_error": "It was 4% from the measured density (root mean square) in 45 oxide glasses and dense films.", "g_per_cm3": 2.59}, "thermal_conductivity": {"method": "Calculated by the harmonic theory of Allen and Feldman, in r²SCAN+rVV10 without spin, by our plane-wave PAW DFT code. That relaxed the cell's atoms again at its volume, to 0.003 eV/Å, and found its force constants by perturbation theory, at 500 eV and Γ. They were interpolated to 4×4×4 wavevectors, with the long-ranged forces of the Born charges. A mode's diffusivity sums its couplings to the others by the heat flux, and we gave that sum's delta function a Gaussian's standard deviation of 1.6 meV, which is four spacings of the lower half of the modes. The modes have Bose–Einstein statistics, and the structure is frozen at every temperature. Anharmonicity, the long free paths of sound waves, any electrons' heat and a film's interfaces are left out.", "known_error": "It usually reads low, and it failed its check on films. For about 55 bulk oxide glasses at room temperature, it gave a median 0.8 of the measured value, and 0.65 to 1.1 for eight in ten. About a quarter of those were measured as diffusivities, which we multiplied by our own heat capacities. For 19 oxide and nitride films the median was 0.8 too, but that range was 0.5 to 1.6, and it predicted the changes between one laboratory's films no better than assuming none. In–Zn and In–Ga–Zn oxides read 0.45 to 0.75, and no oxide of Hf or Zr could be checked. Other temperatures are nearly unchecked, and the cold values can be much lower still, as Si₃N₄'s was at 100 K.", "at_300_k_w_per_m_k": 1.03, "along_x_y_and_z_at_300_k_w_per_m_k": [1.06, 1.01, 1.02], "by_temperature_w_per_m_k": {"100 K": 0.433, "150 K": 0.654, "200 K": 0.819, "250 K": 0.939, "300 K": 1.03, "400 K": 1.14, "500 K": 1.21, "600 K": 1.26}}, "dielectric_response": {"method": "Perturbation theory in r²SCAN+rVV10 by our DFT code, on a shifted 2×2×2 mesh, with the ions' part from the harmonic modes at Γ. One soft mode can dominate that part in a cell.", "known_error": "These weren't themselves checked against measurements. In 356 oxide cells both constants were a median 2% above those of a method in VASP, whose static constant erred by about 25% against measured oxides. That one was 1.6 to 1.8 times too high for five of nine films with much La or Zr, and only 0.4 to 0.6 of the four highest measured constants, those of Nb₂O₅, SrTa₂O₆, LaLuO₃ and a bismuth borate.", "electronic_dielectric_constant": 2.45, "static_dielectric_constant": 5.97, "mean_born_charges_e": {"Al": 2.73, "B": 2.14, "O": -1.69, "Si": 3.25}}, "run_times": ["r²SCAN+rVV10 relaxation, perturbation theory with a field and Allen–Feldman sums in our DFT code (100 atoms): 487 s on 16 vCPUs (AMD EPYC)."]}